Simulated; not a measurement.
{"formula": "ZrIrCu4", "space_group": "F-43m", "property": "optical response and colour of a metal", "method": {"name": "r²SCAN", "program": "dft", "known_error": "In our tests on 21 metals, its reflectance near 633 nm missed the measured one by 4 percentage points in the median, but by 19 to 28 in copper, TiN and AuAl₂, and in an earlier test by 38 in VN."}, "notes": ["The spectrum is that of independent particles, without local fields or spin–orbit coupling. The free electrons' damping isn't calculated, but taken as 0.1 eV. The transitions between bands are smeared by 0.1 eV, and their lifetimes, which would smooth peaks and dips, are left out.", "A reflectance is a flat surface's at normal incidence, and the colour is that of its mirror reflection in daylight. They and ε are means over polarisations. The film is free-standing and has that mean ε, and the sunlight is AM1.5G. The sphere is far smaller than the wavelength, and a value for a range is a mean over photon energy. The dip is the lowest clear local minimum from 390 to 750 nm, and its place is only rough.", "r²SCAN puts the filled d bands of Cu too high, so any transitions from them begin too low, in a true metal by some tenths of an eV.", "The lowest plasmon is taken as the first energy at which ε₁ rises through zero with an ε₂ under 2, or under 5 if that zero is sharp. The strongest peak of energy loss can lie far higher. Over 8 eV ε₁ often grazes zero, so the plasmon can be many eV wide, and another zero could have counted. Its energy hasn't been tested against measurement."], "values": {"unscreened_plasma_energy_of_free_electrons_eV": 3.44, "lowest_plasmon_eV": 15.31, "interband_onset_eV": null, "reflectance_percent": {"450 nm": 57, "550 nm": 53, "633 nm": 47, "650 nm": 46}, "permittivity_at_633_nm": {"ε1": 9.2, "ε2": 18}, "dip_in_reflectance": {"wavelength_nm": 690, "reflectance_percent": 46}, "interband_ε2": {"0.5 eV": 48, "0.75 eV": 43, "1 eV": 36, "1.25 eV": 46, "1.5 eV": 21, "2 eV": 18, "3 eV": 17, "5 eV": 7.9}, "colour_CIELAB": {"L*": 78, "a*": -4, "b*": -6, "C*": 8}, "sunlight_absorbed_by_an_opaque_piece_percent": 42, "daylight_through_a_10_nm_film_percent": 18, "absorption_of_a_small_sphere_in_water_um2_per_um3": {"400 to 700 nm": 9.8, "700 to 1350 nm": 5.3}, "mean_interband_ε2_from_800_to_2500_nm": 40}, "structure": {"cell": {"a": 6.819}, "sites": [["Zr", "4a", 0, 0, 0], ["Ir", "4c", 0.25, 0.25, 0.25], ["Cu", "16e", 0.6244, 0.6244, 0.6244]], "relaxed_in": "r²SCAN", "starting_structure": "a calculated one from the Alexandria database"}, "ground_state": {"method": "r²SCAN", "program": "dft", "energy_above_hull_meV_per_atom": 26, "magnetic_order": "none"}, "notes_on_the_results": {"notes": ["The mean ε₁ first rises through zero at 0.56 eV, but with an ε₂ of 56 that is too damped to count as a plasmon. The lowest zero that is sharp, or has little loss, is the plasmon at 15.31 eV.", "Up to 8 eV, the mean ε₂ of the transitions between bands has a local peak of 31 at 2.4 eV. It is already over 1 at 0.3 eV, the lowest energy that is looked at, so no onset is given. A clear window, in which it stays under 1 just above the plasmon, is looked for only where the plasmon lies under 5 eV.", "Between 0.5 and 5 eV, a small sphere of it in water absorbs with its most prominent peak at 1.65 eV, where its cross-section for each volume is 10 μm² per μm³ and ε is 0.45 + 16i. By 5 eV that cross-section has risen further, to 68. The sphere's plasmon needs ε₁ near −3.5 and a small ε₂."]}, "run_times": {"this_property": ["r²SCAN single point with independent-particle optics (6 atoms, 9×9×9 k-mesh, 90 bands, k·p interpolation between the k-points): 35 s on 4 vCPUs (AMD EPYC)."]}}